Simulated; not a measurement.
{"series": "Reduction of Ti(IV) with n × chloride, at a net charge of −2, to Ti(III), with a proton for each electron", "what_changes": "the number of ligands, n", "about": "These values are gathered from the members' own records, and the series may have further members that aren't given here. A pair of members is compared in the methods that have both. The methods disagree on it if two put it in opposite orders, each by more than any stated margin, and it's otherwise too close to tell if one is within that margin. Signs are counted likewise. A percentage is null where the mean size is within the margin. Agreement between methods doesn't show that they're right.", "quantities": [{"quantity": "standard potential against the hydrogen electrode, in V, with 12 outer waters", "methods_and_checks": ["Single points in def2-TZVPD and SMD water, with any CCSD(T) in a local approximation (DLPNO) and near its basis limit, on B3LYP-D4's structures and vibrations of the lowest forms that a learned potential proposed, at 25 °C. Any CCSD(T) has ωB97M-V's outer waters. All methods share their arrangements, which scatter by about 6 kJ/mol a solute, so small differences between members may be chance. Against 76 potentials that were measured, or follow from measured constants, ωB97M-V's values with 12 outer waters were 0.20 V off on average (34% of their mean size), with a mean error of +0.12. The other methods' average misses were: PBE0-D3(BJ) 0.19, r²SCAN-D4 0.31, CCSD(T) 0.08 (on 12). Between like-charged cases that differ only in the ion or the ligand, the 104 changes were off by 35% of their measured mean size, and 96% of the 83 of 0.2 V or more had the right sign. Within one oxidation state, the 46 changes were off by 14% of their measured mean size, and 100% of the 35 of 0.2 V or more had the right sign. The check of ωB97M-V, whose marks were 0.3 V, 50% and 85%, was passed."], "members": [{"member": "n = 1", "note": "[TiO₂Cl(OH)]²⁻ + 2 H₂O + H⁺ + e⁻ ⇌ [TiCl(OH)₄(H₂O)]²⁻.", "ωB97M-V": 0.02, "PBE0-D3(BJ)": -0.39, "r²SCAN-D4": -0.73}, {"member": "n = 2", "note": "[TiOCl₂(OH)₂(H₂O)]²⁻ + H⁺ + e⁻ ⇌ [TiCl₂(OH)₃(H₂O)]²⁻. Its record lists a doubt.", "ωB97M-V": -0.15, "PBE0-D3(BJ)": -0.33, "r²SCAN-D4": -0.78}, {"member": "n = 3", "note": "[TiOCl₃(OH)]²⁻ + H₂O + H⁺ + e⁻ ⇌ [TiCl₃(OH)₂(H₂O)]²⁻.", "ωB97M-V": 0.26, "PBE0-D3(BJ)": -0.03, "r²SCAN-D4": -0.44}, {"member": "n = 4", "note": "[TiOCl₄(H₂O)]²⁻ + H⁺ + e⁻ ⇌ [TiCl₄(OH)(H₂O)]²⁻.", "ωB97M-V": 0.25, "PBE0-D3(BJ)": 0.13, "r²SCAN-D4": -0.36}], "agreement": {"margin": 0.05, "all methods": {"on_each_member's_sign": {"agree": 1, "disagree": 2, "too_close_to_tell": 1}, "on_each_pair's_order": {"agree": 4, "disagree": 1, "too_close_to_tell": 1}}, "PBE0-D3(BJ) against ωB97M-V": {"on_each_member's_sign": {"agree": 2, "disagree": 0, "too_close_to_tell": 2}, "on_each_pair's_order": {"agree": 4, "disagree": 1, "too_close_to_tell": 1}, "mean_difference": -0.25, "mean_absolute_difference_as_percent_of_the_mean_size": 147.1, "mean_absolute_difference_in_changes_between_members_as_percent_of_their_mean_size": 67.1}, "r²SCAN-D4 against ωB97M-V": {"on_each_member's_sign": {"agree": 1, "disagree": 2, "too_close_to_tell": 1}, "on_each_pair's_order": {"agree": 4, "disagree": 0, "too_close_to_tell": 2}, "mean_difference": -0.672, "mean_absolute_difference_as_percent_of_the_mean_size": 395.6, "mean_absolute_difference_in_changes_between_members_as_percent_of_their_mean_size": 33.6}}}, {"quantity": "standard potential against the hydrogen electrode, in V, with no outer waters", "methods_and_checks": ["Single points in def2-TZVPD and SMD water, with any CCSD(T) in a local approximation (DLPNO) and near its basis limit, on B3LYP-D4's structures and vibrations of the lowest forms that a learned potential proposed, at 25 °C. Each species' form was chosen by ωB97M-V, allowing for outer waters, and so needn't be its lowest without them, or in another method. Against 76 potentials that were measured, or follow from measured constants, ωB97M-V's values with no outer waters were 0.47 V off on average (83% of their mean size), with a mean error of +0.43. The other methods' average misses were: PBE0-D3(BJ) 0.36, r²SCAN-D4 0.27, LC-ωPBE-D3(BJ) 0.44, CCSD(T) 0.29 (on 12). Between like-charged cases that differ only in the ion or the ligand, the 104 changes were off by 29% of their measured mean size, and 99% of the 83 of 0.2 V or more had the right sign. Within one oxidation state, the 46 changes were off by 18% of their measured mean size, and 100% of the 35 of 0.2 V or more had the right sign. The check of ωB97M-V, whose marks were 0.3 V, 50% and 85%, was missed."], "members": [{"member": "n = 1", "note": "[TiO₂Cl(OH)]²⁻ + H₂O + H⁺ + e⁻ ⇌ [TiCl(OH)₄]²⁻.", "ωB97M-V": -0.06, "PBE0-D3(BJ)": -0.26, "r²SCAN-D4": -0.69, "LC-ωPBE-D3(BJ)": -0.05}, {"member": "n = 2", "note": "[TiOCl₂(OH)₂]²⁻ + H₂O + H⁺ + e⁻ ⇌ [TiCl₂(OH)₃(H₂O)]²⁻. Its record lists a doubt.", "ωB97M-V": -0.37, "PBE0-D3(BJ)": -0.55, "r²SCAN-D4": -0.96, "LC-ωPBE-D3(BJ)": -0.36}, {"member": "n = 3", "note": "[TiOCl₃(OH)]²⁻ + H₂O + H⁺ + e⁻ ⇌ [TiCl₃(OH)₂(H₂O)]²⁻.", "ωB97M-V": -0.18, "PBE0-D3(BJ)": -0.39, "r²SCAN-D4": -0.78, "LC-ωPBE-D3(BJ)": -0.2}, {"member": "n = 4", "note": "[TiOCl₄]²⁻ + H₂O + H⁺ + e⁻ ⇌ [TiCl₄(OH)(H₂O)]²⁻.", "ωB97M-V": 0.01, "PBE0-D3(BJ)": -0.22, "r²SCAN-D4": -0.64, "LC-ωPBE-D3(BJ)": 0.0}], "agreement": {"margin": 0.05, "all methods": {"on_each_member's_sign": {"agree": 2, "disagree": 0, "too_close_to_tell": 2}, "on_each_pair's_order": {"agree": 5, "disagree": 0, "too_close_to_tell": 1}}, "PBE0-D3(BJ) against ωB97M-V": {"on_each_member's_sign": {"agree": 3, "disagree": 0, "too_close_to_tell": 1}, "on_each_pair's_order": {"agree": 5, "disagree": 0, "too_close_to_tell": 1}, "mean_difference": -0.205, "mean_absolute_difference_as_percent_of_the_mean_size": 132.3, "mean_absolute_difference_in_changes_between_members_as_percent_of_their_mean_size": 12.7}, "r²SCAN-D4 against ωB97M-V": {"on_each_member's_sign": {"agree": 3, "disagree": 0, "too_close_to_tell": 1}, "on_each_pair's_order": {"agree": 5, "disagree": 0, "too_close_to_tell": 1}, "mean_difference": -0.617, "mean_absolute_difference_as_percent_of_the_mean_size": 398.4, "mean_absolute_difference_in_changes_between_members_as_percent_of_their_mean_size": 16.7}, "LC-ωPBE-D3(BJ) against ωB97M-V": {"on_each_member's_sign": {"agree": 2, "disagree": 0, "too_close_to_tell": 2}, "on_each_pair's_order": {"agree": 5, "disagree": 0, "too_close_to_tell": 1}, "mean_difference": -0.0025, "mean_absolute_difference_as_percent_of_the_mean_size": 8.1, "mean_absolute_difference_in_changes_between_members_as_percent_of_their_mean_size": 8.7}}}]}